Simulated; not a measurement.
{"formula": "CdS", "space_group": "P6_3mc", "property": "electronic permittivity and Born charges", "method": {"name": "HSE06 perturbation theory, with the ions held, on the structure from r²SCAN+rVV10", "program": "dft", "known_error": "In our tests of HSE06 on 19 crystals without moments, the electronic permittivity was typically 2% from the measured one, and at worst 35% too low."}, "notes": ["The indices and the reflectance, at normal incidence, hold well below the gap and above the vibrations, and the polarisability is by Clausius and Mossotti's relation. A single permittivity is a mean over directions, and the single index and the reflectance follow from the mean electronic permittivity. The principal indices are listed lowest first, and the birefringence is their spread.", "Tensors have x along a and y in the plane of a and b, and a Born tensor is that of the atom at its site's listed position, with a row for each direction of the field. An element's sites are numbered in the structure's order.", "The structure's stability wasn't tested in HSE06.", "The remaining notes are on the crystal's structure and ground state.", "A crystal with this formula and space group has been made, but this one began from another, predicted structure, and needn't have the same arrangement of atoms.", "The gap in r²SCAN+rVV10 is typically 20 to 30% too narrow, by our tests."], "values": {"electronic_permittivity": 5.12, "refractive_index": 2.26, "principal_refractive_indices": [2.261, 2.261, 2.267], "birefringence": 0.006, "reflectance_below_the_gap": 0.15, "electronic_polarisability_Å3_per_formula_unit": 6.92, "electronic_permittivity_tensor": [[5.11, 0, 0], [0, 5.11, 0], [0, 0, 5.14]], "born_charges_e": [{"site": "Cd1", "mean": 2.17, "tensor": [[2.15, 0, 0], [0, 2.15, 0], [0, 0, 2.22]]}, {"site": "Cd2", "mean": 2.17}, {"site": "S1", "mean": -2.17, "tensor": [[-2.16, 0, 0], [0, -2.16, 0], [0, 0, -2.2]]}, {"site": "S2", "mean": -2.17, "tensor": [[-2.17, 0, 0], [0, -2.17, 0], [0, 0, -2.18]]}]}, "measured": ["Measured on CdS (hexagonal, P63mc): electronic permittivity 5.3 (298 K).", "Measured on CdS (wurtzite, P63mc): electronic permittivity 5.31.", "Measured on CdS (wurtzite, P63mc): electronic permittivity 5.2 (averaged).", "Measured on CdS (greenockite, P63mc): refractive index 2.5.", "Measured on CdS (phase not stated): refractive index 2.5 (average index, visible).", "Measured on CdS (greenockite): refractive index 2.43 (at 671 nm, lithium light).", "Measured on CdS (hexagonal, P63mc): size of the birefringence 0.023 (at 589 nm)."], "structure": {"cell": {"a": 4.141, "c": 13.489}, "sites": [["Cd", "2a", 0, 0, 0], ["Cd", "2b", "1/3", "2/3", 0.2502], ["S", "2a", 0, 0, 0.188], ["S", "2b", "1/3", "2/3", 0.4382]], "relaxed_in": "r²SCAN+rVV10", "starting_structure": "a calculated one from the Alexandria database"}, "ground_state": {"method": "r²SCAN+rVV10", "program": "dft", "energy_above_hull_meV_per_atom": 0, "magnetic_order": "none"}, "run_times": {"this_property": ["HSE06 single point (8 atoms, 50 k-points): 16 s on 16 vCPUs (AMD EPYC).", "HSE06 DFPT permittivity and Born charges with their ground state (8 atoms, 50 k-points, 400-point k-mesh for the field's response in a reduced basis, 576-point k-mesh for the sum of the electric susceptibility, 9-point k-mesh for the exact exchange in that response): 7.7 min on 32 vCPUs (AMD EPYC).", "Together these used 4.2 vCPU-hours."]}}